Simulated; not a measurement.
{"material": "amorphous Si₀.₆Be₀.₄O₀.₉₇N₀.₄₂ on 4H-SiC", "family": "amorphous insulators on GaN and silicon carbide", "design": {"channel": "4H-SiC", "host": "Si", "guest": "Be", "share": 0.4, "nitrogen": 0.3}, "what": "one periodic stack of amorphous Si₀.₆Be₀.₄O₀.₉₇N₀.₄₂ and 4H-SiC(0001), with two interfaces", "formula": "Be20C120H24N24O56Si150", "method": "Quenched from the melt with the learned potential PET-MAD, and partly relaxed in r²SCAN with the channel's inner planes held. The barriers use this stack's line-up, HSE06 edges for the channel, and dielectric-dependent PBE0 edges for the vibrating glass. The channel is two mirrored halves, whose backs are capped with hydrogen and face each other across a gap.", "check_against_measurements": {"summary": "Barriers for holes were compared with 18 photoemission values from three groups, mostly of simple oxides on GaN. A change of insulator within one group's values was 0.63 eV off, against 1.03 eV for predicting no change, but among the metal oxides alone it was hardly better than predicting no change. Barriers for electrons failed the same check (1.6 eV off, no better than no change), and oxynitrides, the interface's own dipole and the other properties are unchecked.", "properties": {"barrier for holes": {"bar": "missed, with an error in a change of 0.63 eV, where 0.5 was allowed and predicting no change gives 1.03", "least_change_taken_as_resolved": "0.65 eV"}}, "failed": {"barrier for electrons": "an error in a change of 1.63 eV, against a bar of 0.50 and 1.60 for predicting no change"}}, "known_limit": "Against 12 measured cases on GaN and SiC, ten of this method's conduction edges were within about 0.8 eV, as often high as low. MgO's was about 3 eV too low, and that of an oxide of Al and Ti 1.5 eV too high. So a change in the barrier for electrons between insulators was no better than predicting none.", "caveats": ["By our own rule, a cell is partly crystallised if its cations' strongest Bragg peak is over half a perfect crystal's. Glassy ones have 0.15 to 0.4 of it, and some lie between.", "The hybrid's gaps of these glasses can miss those of real films by about 2 eV either way. Silica's is 9.9 eV against a measured 8.9 (Afanas'ev and Stesmans, 2000), and MgO's barriers on GaN are 2.3 eV for holes and 0.1 for electrons, against a measured 1.2 and 2.8 (Supardan and colleagues, 2019)."], "against_photoemission": "This very pair wasn't compared. In the check's SiO₂ on 4H-SiC, the insulator's conduction edge over the channel's valence edge is 0.13 eV above one group's measured value, and the barrier for holes is 0.88 eV above one group's measured value. Nitrogen moves the valence edge, and this design may miss by another amount.", "quench_ps": 14.1, "partly_crystallised": false, "strongest_bragg_peak_of_the_cations": 0.184, "barriers_ev": {"electrons": 3.758, "holes": 0.069}, "r2scan_gap_at_one_k_point_ev": 0.306, "largest_force_left_ev_angstrom": 0.097, "structure_from_learned_potential": {"lattice_angstrom": [[9.228, 5.328, 0.0], [-9.228, 5.328, 0.0], [0.0, 0.0, 45.085]], "sites_fractional": [["Si", 0.9895, 0.4936, 0.6087], ["Si", 0.1634, 0.8289, 0.6071], ["Si", 0.0024, 0.9968, 0.6081], ["Si", 0.1657, 0.3322, 0.6083], ["Si", 0.3295, 0.6617, 0.6101], ["Si", 0.3305, 0.1621, 0.6049], ["Si", 0.4913, 0.4952, 0.6084], ["Si", 0.6643, 0.8287, 0.6085], ["Si", 0.4984, 0.9979, 0.6053], ["Si", 0.6605, 0.3266, 0.6053], ["Si", 0.8236, 0.6563, 0.6084], ["Si", 0.8314, 0.1643, 0.6075], ["C", 0.1622, 0.6613, 0.5958], ["C", 0.3296, 0.9953, 0.5924], ["C", 0.1645, 0.1637, 0.5938], ["C", 0.3297, 0.4986, 0.5936], ["C", 0.4979, 0.8292, 0.5953], ["C", 0.4945, 0.3299, 0.5935], ["C", 0.6616, 0.6627, 0.5944], ["C", 0.8327, 0.9952, 0.5955], ["C", 0.6651, 0.1628, 0.5923], ["C", 0.8273, 0.4953, 0.593], ["C", 0.9941, 0.8264, 0.5948], ["C", 0.998, 0.3317, 0.5945], ["Si", 0.1657, 0.6651, 0.5526], ["Si", 0.3326, 0.9993, 0.551], ["Si", 0.1664, 0.1665, 0.5516], ["Si", 0.3327, 0.5002, 0.5521], ["Si", 0.4997, 0.8319, 0.5522], ["Si", 0.4987, 0.3331, 0.5514], ["Si", 0.6658, 0.6662, 0.5521], ["Si", 0.8332, 0.9986, 0.5523], ["Si", 0.6669, 0.1664, 0.5511], ["Si", 0.8326, 0.4995, 0.5515], ["Si", 0.9985, 0.8318, 0.5522], ["Si", 0.0, 0.3338, 0.5523], ["C", 0.1667, 0.5, 0.5381], ["C", 0.3333, 0.8333, 0.5381], ["C", 0.1667, 1.0, 0.5381], ["C", 0.3333, 0.3333, 0.5381], ["C", 0.5, 0.6667, 0.5381], ["C", 0.5, 0.1667, 0.5381], ["C", 0.6667, 0.5, 0.5381], ["C", 0.8333, 0.8333, 0.5381], ["C", 0.6667, 1.0, 0.5381], ["C", 0.8333, 0.3333, 0.5381], ["C", 0.0, 0.6667, 0.5381], ["C", 0.0, 0.1667, 0.5381], ["Si", 0.1667, 0.5, 0.4961], ["Si", 0.3333, 0.8333, 0.4961], ["Si", 0.1667, 1.0, 0.4961], ["Si", 0.3333, 0.3333, 0.4961], ["Si", 0.5, 0.6667, 0.4961], ["Si", 0.5, 0.1667, 0.4961], ["Si", 0.6667, 0.5, 0.4961], ["Si", 0.8333, 0.8333, 0.4961], ["Si", 0.6667, 1.0, 0.4961], ["Si", 0.8333, 0.3333, 0.4961], ["Si", 0.0, 0.6667, 0.4961], ["Si", 0.0, 0.1667, 0.4961], ["C", 0.1667, 0.6667, 0.4822], ["C", 0.3333, 0.0, 0.4822], ["C", 0.1667, 0.1667, 0.4822], ["C", 0.3333, 0.5, 0.4822], ["C", 0.5, 0.8333, 0.4822], ["C", 0.5, 0.3333, 0.4822], ["C", 0.6667, 0.6667, 0.4822], ["C", 0.8333, 0.0, 0.4822], ["C", 0.6667, 0.1667, 0.4822], ["C", 0.8333, 0.5, 0.4822], ["C", 0.0, 0.8333, 0.4822], ["C", 0.0, 0.3333, 0.4822], ["Si", 0.1667, 0.6667, 0.4403], ["Si", 0.3333, 0.0, 0.4403], ["Si", 0.1667, 0.1667, 0.4403], ["Si", 0.3333, 0.5, 0.4403], ["Si", 0.5, 0.8333, 0.4403], ["Si", 0.5, 0.3333, 0.4403], ["Si", 0.6667, 0.6667, 0.4403], ["Si", 0.8333, 0.0, 0.4403], ["Si", 0.6667, 0.1667, 0.4403], ["Si", 0.8333, 0.5, 0.4403], ["Si", 0.0, 0.8333, 0.4403], ["Si", 0.0, 0.3333, 0.4403], ["C", 1.0, 0.5, 0.4265], ["C", 0.1667, 0.8333, 0.4265], ["C", 0.0, 0.0, 0.4265], ["C", 0.1667, 0.3333, 0.4265], ["C", 0.3333, 0.6667, 0.4265], ["C", 0.3333, 0.1667, 0.4265], ["C", 0.5, 0.5, 0.4265], ["C", 0.6667, 0.8333, 0.4265], ["C", 0.5, 1.0, 0.4265], ["C", 0.6667, 0.3333, 0.4265], ["C", 0.8333, 0.6667, 0.4265], ["C", 0.8333, 0.1667, 0.4265], ["Si", 1.0, 0.5, 0.3844], ["Si", 0.1667, 0.8333, 0.3844], ["Si", 0.0, 0.0, 0.3844], ["Si", 0.1667, 0.3333, 0.3844], ["Si", 0.3333, 0.6667, 0.3844], ["Si", 0.3333, 0.1667, 0.3844], ["Si", 0.5, 0.5, 0.3844], ["Si", 0.6667, 0.8333, 0.3844], ["Si", 0.5, 1.0, 0.3844], ["Si", 0.6667, 0.3333, 0.3844], ["Si", 0.8333, 0.6667, 0.3844], ["Si", 0.8333, 0.1667, 0.3844], ["C", 0.1667, 0.6667, 0.3705], ["C", 0.3333, 0.0, 0.3705], ["C", 0.1667, 0.1667, 0.3705], ["C", 0.3333, 0.5, 0.3705], ["C", 0.5, 0.8333, 0.3705], ["C", 0.5, 0.3333, 0.3705], ["C", 0.6667, 0.6667, 0.3705], ["C", 0.8333, 0.0, 0.3705], ["C", 0.6667, 0.1667, 0.3705], ["C", 0.8333, 0.5, 0.3705], ["C", 0.0, 0.8333, 0.3705], ["C", 0.0, 0.3333, 0.3705], ["H", 0.1667, 0.6667, 0.3467], ["H", 0.3333, 0.0, 0.3467], ["H", 0.1667, 0.1667, 0.3467], ["H", 0.3333, 0.5, 0.3467], ["H", 0.5, 0.8333, 0.3467], ["H", 0.5, 0.3333, 0.3467], ["H", 0.6667, 0.6667, 0.3467], ["H", 0.8333, 0.0, 0.3467], ["H", 0.6667, 0.1667, 0.3467], ["H", 0.8333, 0.5, 0.3467], ["H", 0.0, 0.8333, 0.3467], ["H", 0.0, 0.3333, 0.3467], ["Si", 0.0085, 0.5036, 0.0005], ["Si", 0.1618, 0.8312, 0.0008], ["Si", 0.0132, 0.0073, 0.9971], ["Si", 0.1642, 0.3368, 0.0021], ["Si", 0.3357, 0.6746, 0.0028], ["Si", 0.3407, 0.1878, 0.9973], ["Si", 0.496, 0.5109, 0.9985], ["Si", 0.6692, 0.8407, 0.0071], ["Si", 0.4929, 0.0079, 0.9963], ["Si", 0.6724, 0.3466, 0.9994], ["Si", 0.8383, 0.6759, 0.0027], ["Si", 0.8296, 0.171, 0.9985], ["C", 0.1693, 0.6709, 0.0155], ["C", 0.3294, 0.0078, 0.0114], ["C", 0.1706, 0.1731, 0.0134], ["C", 0.3322, 0.505, 0.0149], ["C", 0.5039, 0.845, 0.0137], ["C", 0.5054, 0.347, 0.013], ["C", 0.6662, 0.6712, 0.0138], ["C", 0.8404, 0.0064, 0.0112], ["C", 0.6628, 0.1711, 0.0119], ["C", 0.8412, 0.5077, 0.0139], ["C", 0.0032, 0.8418, 0.015], ["C", 0.9959, 0.3334, 0.0146], ["Si", 0.1664, 0.6668, 0.0567], ["Si", 0.3328, 0.0024, 0.0547], ["Si", 0.1677, 0.1668, 0.0556], ["Si", 0.3331, 0.5001, 0.0564], ["Si", 0.5005, 0.836, 0.0566], ["Si", 0.5005, 0.3354, 0.0553], ["Si", 0.6658, 0.6663, 0.0566], ["Si", 0.8357, 0.0018, 0.0558], ["Si", 0.6655, 0.1675, 0.0549], ["Si", 0.8351, 0.5008, 0.056], ["Si", 0.0015, 0.8357, 0.0564], ["Si", 0.9987, 0.3333, 0.0562], ["C", 0.1667, 0.5, 0.0697], ["C", 0.3333, 0.8333, 0.0697], ["C", 0.1667, 1.0, 0.0697], ["C", 0.3333, 0.3333, 0.0697], ["C", 0.5, 0.6667, 0.0697], ["C", 0.5, 0.1667, 0.0697], ["C", 0.6667, 0.5, 0.0697], ["C", 0.8333, 0.8333, 0.0697], ["C", 0.6667, 1.0, 0.0697], ["C", 0.8333, 0.3333, 0.0697], ["C", 0.0, 0.6667, 0.0697], ["C", 0.0, 0.1667, 0.0697], ["Si", 0.1667, 0.5, 0.1117], ["Si", 0.3333, 0.8333, 0.1117], ["Si", 0.1667, 1.0, 0.1117], ["Si", 0.3333, 0.3333, 0.1117], ["Si", 0.5, 0.6667, 0.1117], ["Si", 0.5, 0.1667, 0.1117], ["Si", 0.6667, 0.5, 0.1117], ["Si", 0.8333, 0.8333, 0.1117], ["Si", 0.6667, 1.0, 0.1117], ["Si", 0.8333, 0.3333, 0.1117], ["Si", 0.0, 0.6667, 0.1117], ["Si", 0.0, 0.1667, 0.1117], ["C", 0.1667, 0.6667, 0.1257], ["C", 0.3333, 0.0, 0.1257], ["C", 0.1667, 0.1667, 0.1257], ["C", 0.3333, 0.5, 0.1257], ["C", 0.5, 0.8333, 0.1257], ["C", 0.5, 0.3333, 0.1257], ["C", 0.6667, 0.6667, 0.1257], ["C", 0.8333, 0.0, 0.1257], ["C", 0.6667, 0.1667, 0.1257], ["C", 0.8333, 0.5, 0.1257], ["C", 0.0, 0.8333, 0.1257], ["C", 0.0, 0.3333, 0.1257], ["Si", 0.1667, 0.6667, 0.1676], ["Si", 0.3333, 0.0, 0.1676], ["Si", 0.1667, 0.1667, 0.1676], ["Si", 0.3333, 0.5, 0.1676], ["Si", 0.5, 0.8333, 0.1676], ["Si", 0.5, 0.3333, 0.1676], ["Si", 0.6667, 0.6667, 0.1676], ["Si", 0.8333, 0.0, 0.1676], ["Si", 0.6667, 0.1667, 0.1676], ["Si", 0.8333, 0.5, 0.1676], ["Si", 0.0, 0.8333, 0.1676], ["Si", 0.0, 0.3333, 0.1676], ["C", 1.0, 0.5, 0.1814], ["C", 0.1667, 0.8333, 0.1814], ["C", 0.0, 0.0, 0.1814], ["C", 0.1667, 0.3333, 0.1814], ["C", 0.3333, 0.6667, 0.1814], ["C", 0.3333, 0.1667, 0.1814], ["C", 0.5, 0.5, 0.1814], ["C", 0.6667, 0.8333, 0.1814], ["C", 0.5, 1.0, 0.1814], ["C", 0.6667, 0.3333, 0.1814], ["C", 0.8333, 0.6667, 0.1814], ["C", 0.8333, 0.1667, 0.1814], ["Si", 1.0, 0.5, 0.2234], ["Si", 0.1667, 0.8333, 0.2234], ["Si", 0.0, 0.0, 0.2234], ["Si", 0.1667, 0.3333, 0.2234], ["Si", 0.3333, 0.6667, 0.2234], ["Si", 0.3333, 0.1667, 0.2234], ["Si", 0.5, 0.5, 0.2234], ["Si", 0.6667, 0.8333, 0.2234], ["Si", 0.5, 1.0, 0.2234], ["Si", 0.6667, 0.3333, 0.2234], ["Si", 0.8333, 0.6667, 0.2234], ["Si", 0.8333, 0.1667, 0.2234], ["C", 0.1667, 0.6667, 0.2374], ["C", 0.3333, 0.0, 0.2374], ["C", 0.1667, 0.1667, 0.2374], ["C", 0.3333, 0.5, 0.2374], ["C", 0.5, 0.8333, 0.2374], ["C", 0.5, 0.3333, 0.2374], ["C", 0.6667, 0.6667, 0.2374], ["C", 0.8333, 0.0, 0.2374], ["C", 0.6667, 0.1667, 0.2374], ["C", 0.8333, 0.5, 0.2374], ["C", 0.0, 0.8333, 0.2374], ["C", 0.0, 0.3333, 0.2374], ["H", 0.1667, 0.6667, 0.2611], ["H", 0.3333, 0.0, 0.2611], ["H", 0.1667, 0.1667, 0.2611], ["H", 0.3333, 0.5, 0.2611], ["H", 0.5, 0.8333, 0.2611], ["H", 0.5, 0.3333, 0.2611], ["H", 0.6667, 0.6667, 0.2611], ["H", 0.8333, 0.0, 0.2611], ["H", 0.6667, 0.1667, 0.2611], ["H", 0.8333, 0.5, 0.2611], ["H", 0.0, 0.8333, 0.2611], ["H", 0.0, 0.3333, 0.2611], ["Be", 0.9844, 0.0992, 0.8181], ["O", 0.9671, 0.2743, 0.6945], ["Si", 0.8253, 0.1891, 0.9265], ["O", 0.349, 0.6927, 0.9673], ["Be", 0.3157, 0.3867, 0.7556], ["O", 0.1072, 0.356, 0.8699], ["O", 0.5073, 0.0379, 0.878], ["N", 0.7891, 0.621, 0.6471], ["O", 0.3364, 0.1726, 0.8068], ["O", 0.3132, 0.3677, 0.789], ["O", 0.9724, 0.8949, 0.8305], ["Si", 0.0344, 0.1339, 0.7518], ["O", 0.4975, 0.016, 0.6415], ["Be", 0.8846, 0.1477, 0.6714], ["N", 0.0468, 0.083, 0.8995], ["O", 0.5605, 0.4003, 0.8495], ["N", 0.2402, 0.9689, 0.8529], ["Si", 0.6776, 0.4368, 0.8219], ["Si", 0.1505, 0.2286, 0.8766], ["O", 0.0345, 0.5008, 0.964], ["O", 0.2785, 0.067, 0.9256], ["Si", 0.0529, 0.3463, 0.8357], ["N", 0.1681, 0.2953, 0.7364], ["O", 0.9919, 0.3169, 0.9209], ["Si", 0.9761, 0.7059, 0.9448], ["O", 0.5749, 0.7505, 0.7474], ["Be", 0.6528, 0.2825, 0.7099], ["O", 0.3642, 0.2489, 0.9625], ["N", 0.0751, 0.5073, 0.7189], ["O", 0.3404, 0.935, 0.8023], ["O", 0.6642, 0.8047, 0.6474], ["N", 0.4837, 0.5017, 0.6465], ["O", 0.6002, 0.8389, 0.866], ["N", 0.9481, 0.5484, 0.7705], ["O", 0.78, 0.0468, 0.9085], ["N", 0.0284, 0.8302, 0.9178], ["N", 0.0171, 0.73, 0.721], ["O", 0.7067, 0.1679, 0.7209], ["O", 0.7877, 0.0073, 0.6911], ["Be", 0.8452, 0.5987, 0.7196], ["O", 0.0866, 0.7231, 0.819], ["N", 0.4775, 0.9692, 0.7463], ["O", 0.9209, 0.6712, 0.865], ["Si", 0.4111, 0.6244, 0.9432], ["Si", 0.3292, 0.9243, 0.8782], ["O", 0.2859, 0.5027, 0.6909], ["N", 0.7932, 0.4412, 0.6967], ["N", 0.3187, 0.297, 0.8934], ["O", 0.6153, 0.0283, 0.8267], ["Si", 0.4944, 0.4123, 0.8812], ["O", 0.582, 0.3891, 0.7909], ["O", 0.4625, 0.9988, 0.9611], ["Be", 0.2116, 0.2136, 0.8055], ["O", 0.1871, 0.9926, 0.6934], ["N", 0.6486, 0.316, 0.6438], ["O", 0.0445, 0.0159, 0.9611], ["O", 0.3548, 0.8154, 0.8521], ["Si", 0.6084, 0.6309, 0.7337], ["O", 0.2611, 0.5216, 0.9254], ["Si", 0.1032, 0.9103, 0.7253], ["Si", 0.1386, 0.3955, 0.7118], ["O", 0.2305, 0.9639, 0.7503], ["Si", 0.7465, 0.1874, 0.8162], ["Be", 0.5944, 0.4219, 0.7549], ["Be", 0.868, 0.9784, 0.899], ["Be", 0.5071, 0.8315, 0.7354], ["N", 0.5537, 0.3637, 0.9131], ["O", 0.0156, 0.9911, 0.7336], ["O", 0.8207, 0.1623, 0.9629], ["Be", 0.3435, 0.9465, 0.9369], ["Si", 0.1718, 0.99, 0.6588], ["N", 0.1336, 0.1718, 0.8404], ["Si", 0.5349, 0.9348, 0.8552], ["Si", 0.6417, 0.6313, 0.6605], ["N", 0.6459, 0.691, 0.6956], ["N", 0.7874, 0.8001, 0.8958], ["O", 0.1556, 0.3368, 0.9663], ["Si", 0.3806, 0.2498, 0.9256], ["O", 0.8285, 0.1589, 0.6427], ["O", 0.2945, 0.8496, 0.9099], ["N", 0.2187, 0.709, 0.7662], ["Si", 0.7982, 0.4687, 0.6596], ["Be", 0.2444, 0.835, 0.8305], ["O", 0.7331, 0.2648, 0.9178], ["O", 0.8501, 0.6951, 0.9673], ["Si", 0.8835, 0.7149, 0.8965], ["Be", 0.9301, 0.4089, 0.702], ["Si", 0.9373, 0.7289, 0.8311], ["O", 0.0633, 0.1173, 0.7869], ["O", 0.0402, 0.0075, 0.6447], ["Be", 0.1125, 0.0084, 0.8462], ["O", 0.7024, 0.1846, 0.7818], ["N", 0.7972, 0.607, 0.8118], ["Be", 0.3519, 0.6738, 0.6801], ["O", 0.5049, 0.1368, 0.6913], ["N", 0.1184, 0.4918, 0.8163], ["Si", 0.0698, 0.6281, 0.7419], ["N", 0.486, 0.8362, 0.6966], ["O", 0.3308, 0.6583, 0.6461], ["N", 0.9012, 0.1923, 0.8251], ["N", 0.7353, 0.5899, 0.7456], ["Si", 0.6152, 0.1472, 0.7521], ["O", 0.1711, 0.852, 0.6436], ["O", 0.4712, 0.465, 0.7406], ["O", 0.4848, 0.5456, 0.9629], ["Si", 0.6123, 0.7406, 0.8917], ["Be", 0.4909, 0.9918, 0.7074], ["Si", 0.0878, 0.597, 0.7949], ["Be", 0.3177, 0.4577, 0.6593], ["Si", 0.1103, 0.4249, 0.9432], ["O", 0.1304, 0.7896, 0.9651], ["Be", 0.3315, 0.0517, 0.822], ["O", 0.9498, 0.4875, 0.6446], ["O", 0.1826, 0.3372, 0.6437], ["Si", 0.0956, 0.0049, 0.9259], ["Si", 0.3153, 0.8926, 0.7671], ["Si", 0.6459, 0.8489, 0.6853], ["Si", 0.7146, 0.3991, 0.9282], ["Be", 0.8286, 0.1279, 0.7188], ["O", 0.5216, 0.5742, 0.8814], ["O", 0.7372, 0.3253, 0.8295], ["O", 0.5328, 0.7456, 0.9227], ["O", 0.6857, 0.373, 0.9641], ["Be", 0.8269, 0.5948, 0.7757], ["O", 0.5797, 0.2748, 0.7415], ["O", 0.3372, 0.1389, 0.6448], ["N", 0.8559, 0.5687, 0.9204], ["Be", 0.4228, 0.3237, 0.7967], ["O", 0.8786, 0.1173, 0.7485], ["Si", 0.5072, 0.159, 0.6564]]}, "structure_after_r2scan": {"lattice_angstrom": [[9.228, 5.328, 0.0], [-9.228, 5.328, 0.0], [0.0, 0.0, 45.085]], "sites_fractional": [["Si", 0.9913, 0.493, 0.6086], ["Si", 0.1644, 0.8288, 0.6072], ["Si", 0.0038, 0.9966, 0.6083], ["Si", 0.1679, 0.3317, 0.6085], ["Si", 0.3304, 0.6622, 0.6108], ["Si", 0.3316, 0.1611, 0.6054], ["Si", 0.4928, 0.4945, 0.6086], ["Si", 0.6658, 0.8275, 0.6089], ["Si", 0.4995, 0.9974, 0.6057], ["Si", 0.6619, 0.3259, 0.6056], ["Si", 0.8254, 0.6553, 0.6085], ["Si", 0.8325, 0.1632, 0.608], ["C", 0.1631, 0.6613, 0.5957], ["C", 0.3308, 0.9948, 0.5925], ["C", 0.1659, 0.1632, 0.5937], ["C", 0.331, 0.4988, 0.5938], ["C", 0.4995, 0.8292, 0.5955], ["C", 0.4955, 0.3289, 0.5935], ["C", 0.6632, 0.6622, 0.5943], ["C", 0.8338, 0.9945, 0.5956], ["C", 0.6665, 0.1621, 0.5925], ["C", 0.8287, 0.4944, 0.5928], ["C", 0.9951, 0.826, 0.5947], ["C", 0.9995, 0.3307, 0.5947], ["Si", 0.1659, 0.6651, 0.5528], ["Si", 0.3327, 0.9991, 0.5512], ["Si", 0.1667, 0.1663, 0.5519], ["Si", 0.3328, 0.5002, 0.5524], ["Si", 0.5001, 0.832, 0.5526], ["Si", 0.4987, 0.3327, 0.5517], ["Si", 0.666, 0.6661, 0.5523], ["Si", 0.8334, 0.9985, 0.5526], ["Si", 0.6672, 0.1662, 0.5514], ["Si", 0.8327, 0.4992, 0.5516], ["Si", 0.9984, 0.8315, 0.5524], ["Si", 0.0002, 0.3335, 0.5526], ["C", 0.1667, 0.5, 0.5381], ["C", 0.3333, 0.8333, 0.5381], ["C", 0.1667, 1.0, 0.5381], ["C", 0.3333, 0.3333, 0.5381], ["C", 0.5, 0.6667, 0.5381], ["C", 0.5, 0.1667, 0.5381], ["C", 0.6667, 0.5, 0.5381], ["C", 0.8333, 0.8333, 0.5381], ["C", 0.6667, 1.0, 0.5381], ["C", 0.8333, 0.3333, 0.5381], ["C", 0.0, 0.6667, 0.5381], ["C", 0.0, 0.1667, 0.5381], ["Si", 0.1667, 0.5, 0.4961], ["Si", 0.3333, 0.8333, 0.4961], ["Si", 0.1667, 1.0, 0.4961], ["Si", 0.3333, 0.3333, 0.4961], ["Si", 0.5, 0.6667, 0.4961], ["Si", 0.5, 0.1667, 0.4961], ["Si", 0.6667, 0.5, 0.4961], ["Si", 0.8333, 0.8333, 0.4961], ["Si", 0.6667, 1.0, 0.4961], ["Si", 0.8333, 0.3333, 0.4961], ["Si", 0.0, 0.6667, 0.4961], ["Si", 0.0, 0.1667, 0.4961], ["C", 0.1667, 0.6667, 0.4822], ["C", 0.3333, 0.0, 0.4822], ["C", 0.1667, 0.1667, 0.4822], ["C", 0.3333, 0.5, 0.4822], ["C", 0.5, 0.8333, 0.4822], ["C", 0.5, 0.3333, 0.4822], ["C", 0.6667, 0.6667, 0.4822], ["C", 0.8333, 0.0, 0.4822], ["C", 0.6667, 0.1667, 0.4822], ["C", 0.8333, 0.5, 0.4822], ["C", 0.0, 0.8333, 0.4822], ["C", 0.0, 0.3333, 0.4822], ["Si", 0.1667, 0.6667, 0.4403], ["Si", 0.3333, 0.0, 0.4403], ["Si", 0.1667, 0.1667, 0.4403], ["Si", 0.3333, 0.5, 0.4403], ["Si", 0.5, 0.8333, 0.4403], ["Si", 0.5, 0.3333, 0.4403], ["Si", 0.6667, 0.6667, 0.4403], ["Si", 0.8333, 0.0, 0.4403], ["Si", 0.6667, 0.1667, 0.4403], ["Si", 0.8333, 0.5, 0.4403], ["Si", 0.0, 0.8333, 0.4403], ["Si", 0.0, 0.3333, 0.4403], ["C", 1.0, 0.5, 0.4265], ["C", 0.1667, 0.8333, 0.4265], ["C", 0.0, 0.0, 0.4265], ["C", 0.1667, 0.3333, 0.4265], ["C", 0.3333, 0.6667, 0.4265], ["C", 0.3333, 0.1667, 0.4265], ["C", 0.5, 0.5, 0.4265], ["C", 0.6667, 0.8333, 0.4265], ["C", 0.5, 1.0, 0.4265], ["C", 0.6667, 0.3333, 0.4265], ["C", 0.8333, 0.6667, 0.4265], ["C", 0.8333, 0.1667, 0.4265], ["Si", 1.0, 0.5, 0.3844], ["Si", 0.1667, 0.8333, 0.3844], ["Si", 0.0, 0.0, 0.3844], ["Si", 0.1667, 0.3333, 0.3844], ["Si", 0.3333, 0.6667, 0.3844], ["Si", 0.3333, 0.1667, 0.3844], ["Si", 0.5, 0.5, 0.3844], ["Si", 0.6667, 0.8333, 0.3844], ["Si", 0.5, 1.0, 0.3844], ["Si", 0.6667, 0.3333, 0.3844], ["Si", 0.8333, 0.6667, 0.3844], ["Si", 0.8333, 0.1667, 0.3844], ["C", 0.1667, 0.6667, 0.3705], ["C", 0.3333, 0.0, 0.3705], ["C", 0.1667, 0.1667, 0.3705], ["C", 0.3333, 0.5, 0.3705], ["C", 0.5, 0.8333, 0.3705], ["C", 0.5, 0.3333, 0.3705], ["C", 0.6667, 0.6667, 0.3705], ["C", 0.8333, 0.0, 0.3705], ["C", 0.6667, 0.1667, 0.3705], ["C", 0.8333, 0.5, 0.3705], ["C", 0.0, 0.8333, 0.3705], ["C", 0.0, 0.3333, 0.3705], ["H", 0.1667, 0.6667, 0.3467], ["H", 0.3333, 0.0, 0.3467], ["H", 0.1667, 0.1667, 0.3467], ["H", 0.3333, 0.5, 0.3467], ["H", 0.5, 0.8333, 0.3467], ["H", 0.5, 0.3333, 0.3467], ["H", 0.6667, 0.6667, 0.3467], ["H", 0.8333, 0.0, 0.3467], ["H", 0.6667, 0.1667, 0.3467], ["H", 0.8333, 0.5, 0.3467], ["H", 0.0, 0.8333, 0.3467], ["H", 0.0, 0.3333, 0.3467], ["Si", 0.0089, 0.5006, 0.0003], ["Si", 0.1612, 0.8271, 0.0007], ["Si", 0.0138, 0.0033, 0.9971], ["Si", 0.1639, 0.3335, 0.0018], ["Si", 0.3366, 0.6722, 0.0022], ["Si", 0.3401, 0.1839, 0.9971], ["Si", 0.4956, 0.5075, 0.9981], ["Si", 0.6696, 0.8382, 0.0068], ["Si", 0.494, 0.0056, 0.9964], ["Si", 0.6725, 0.3428, 0.9993], ["Si", 0.8382, 0.6729, 0.0023], ["Si", 0.8301, 0.1681, 0.9986], ["C", 0.1704, 0.6681, 0.0155], ["C", 0.3292, 0.0047, 0.0115], ["C", 0.1706, 0.1706, 0.0135], ["C", 0.332, 0.5023, 0.0147], ["C", 0.5041, 0.8424, 0.0139], ["C", 0.5056, 0.3439, 0.0129], ["C", 0.6661, 0.6686, 0.0138], ["C", 0.8408, 0.0038, 0.0115], ["C", 0.664, 0.169, 0.0123], ["C", 0.841, 0.5051, 0.0138], ["C", 0.0028, 0.8383, 0.0152], ["C", 0.9964, 0.3309, 0.0147], ["Si", 0.1667, 0.6662, 0.0564], ["Si", 0.3324, 0.0018, 0.0545], ["Si", 0.1677, 0.1664, 0.0553], ["Si", 0.3328, 0.4996, 0.056], ["Si", 0.5005, 0.8356, 0.0564], ["Si", 0.5004, 0.335, 0.055], ["Si", 0.6659, 0.6659, 0.0564], ["Si", 0.8356, 0.001, 0.0557], ["Si", 0.6655, 0.1671, 0.0547], ["Si", 0.8354, 0.5004, 0.0556], ["Si", 0.0015, 0.8351, 0.0562], ["Si", 0.9986, 0.333, 0.056], ["C", 0.1667, 0.5, 0.0697], ["C", 0.3333, 0.8333, 0.0697], ["C", 0.1667, 1.0, 0.0697], ["C", 0.3333, 0.3333, 0.0697], ["C", 0.5, 0.6667, 0.0697], ["C", 0.5, 0.1667, 0.0697], ["C", 0.6667, 0.5, 0.0697], ["C", 0.8333, 0.8333, 0.0697], ["C", 0.6667, 1.0, 0.0697], ["C", 0.8333, 0.3333, 0.0697], ["C", 0.0, 0.6667, 0.0697], ["C", 0.0, 0.1667, 0.0697], ["Si", 0.1667, 0.5, 0.1117], ["Si", 0.3333, 0.8333, 0.1117], ["Si", 0.1667, 1.0, 0.1117], ["Si", 0.3333, 0.3333, 0.1117], ["Si", 0.5, 0.6667, 0.1117], ["Si", 0.5, 0.1667, 0.1117], ["Si", 0.6667, 0.5, 0.1117], ["Si", 0.8333, 0.8333, 0.1117], ["Si", 0.6667, 1.0, 0.1117], ["Si", 0.8333, 0.3333, 0.1117], ["Si", 0.0, 0.6667, 0.1117], ["Si", 0.0, 0.1667, 0.1117], ["C", 0.1667, 0.6667, 0.1257], ["C", 0.3333, 0.0, 0.1257], ["C", 0.1667, 0.1667, 0.1257], ["C", 0.3333, 0.5, 0.1257], ["C", 0.5, 0.8333, 0.1257], ["C", 0.5, 0.3333, 0.1257], ["C", 0.6667, 0.6667, 0.1257], ["C", 0.8333, 0.0, 0.1257], ["C", 0.6667, 0.1667, 0.1257], ["C", 0.8333, 0.5, 0.1257], ["C", 0.0, 0.8333, 0.1257], ["C", 0.0, 0.3333, 0.1257], ["Si", 0.1667, 0.6667, 0.1676], ["Si", 0.3333, 0.0, 0.1676], ["Si", 0.1667, 0.1667, 0.1676], ["Si", 0.3333, 0.5, 0.1676], ["Si", 0.5, 0.8333, 0.1676], ["Si", 0.5, 0.3333, 0.1676], ["Si", 0.6667, 0.6667, 0.1676], ["Si", 0.8333, 0.0, 0.1676], ["Si", 0.6667, 0.1667, 0.1676], ["Si", 0.8333, 0.5, 0.1676], ["Si", 0.0, 0.8333, 0.1676], ["Si", 0.0, 0.3333, 0.1676], ["C", 1.0, 0.5, 0.1814], ["C", 0.1667, 0.8333, 0.1814], ["C", 0.0, 0.0, 0.1814], ["C", 0.1667, 0.3333, 0.1814], ["C", 0.3333, 0.6667, 0.1814], ["C", 0.3333, 0.1667, 0.1814], ["C", 0.5, 0.5, 0.1814], ["C", 0.6667, 0.8333, 0.1814], ["C", 0.5, 1.0, 0.1814], ["C", 0.6667, 0.3333, 0.1814], ["C", 0.8333, 0.6667, 0.1814], ["C", 0.8333, 0.1667, 0.1814], ["Si", 1.0, 0.5, 0.2234], ["Si", 0.1667, 0.8333, 0.2234], ["Si", 0.0, 0.0, 0.2234], ["Si", 0.1667, 0.3333, 0.2234], ["Si", 0.3333, 0.6667, 0.2234], ["Si", 0.3333, 0.1667, 0.2234], ["Si", 0.5, 0.5, 0.2234], ["Si", 0.6667, 0.8333, 0.2234], ["Si", 0.5, 1.0, 0.2234], ["Si", 0.6667, 0.3333, 0.2234], ["Si", 0.8333, 0.6667, 0.2234], ["Si", 0.8333, 0.1667, 0.2234], ["C", 0.1667, 0.6667, 0.2374], ["C", 0.3333, 0.0, 0.2374], ["C", 0.1667, 0.1667, 0.2374], ["C", 0.3333, 0.5, 0.2374], ["C", 0.5, 0.8333, 0.2374], ["C", 0.5, 0.3333, 0.2374], ["C", 0.6667, 0.6667, 0.2374], ["C", 0.8333, 0.0, 0.2374], ["C", 0.6667, 0.1667, 0.2374], ["C", 0.8333, 0.5, 0.2374], ["C", 0.0, 0.8333, 0.2374], ["C", 0.0, 0.3333, 0.2374], ["H", 0.1667, 0.6667, 0.2611], ["H", 0.3333, 0.0, 0.2611], ["H", 0.1667, 0.1667, 0.2611], ["H", 0.3333, 0.5, 0.2611], ["H", 0.5, 0.8333, 0.2611], ["H", 0.5, 0.3333, 0.2611], ["H", 0.6667, 0.6667, 0.2611], ["H", 0.8333, 0.0, 0.2611], ["H", 0.6667, 0.1667, 0.2611], ["H", 0.8333, 0.5, 0.2611], ["H", 0.0, 0.8333, 0.2611], ["H", 0.0, 0.3333, 0.2611], ["Be", 0.9925, 0.0993, 0.8192], ["O", 0.9738, 0.2714, 0.6943], ["Si", 0.8245, 0.1779, 0.9267], ["O", 0.3544, 0.6923, 0.9668], ["Be", 0.3216, 0.3792, 0.7564], ["O", 0.1146, 0.3472, 0.8697], ["O", 0.5191, 0.0263, 0.8762], ["N", 0.7915, 0.6171, 0.6468], ["O", 0.3371, 0.1558, 0.8067], ["O", 0.3183, 0.355, 0.7896], ["O", 0.9766, 0.8758, 0.8312], ["Si", 0.0398, 0.1301, 0.7525], ["O", 0.4984, 0.0168, 0.6417], ["Be", 0.8912, 0.1449, 0.6715], ["N", 0.0479, 0.0738, 0.9007], ["O", 0.5596, 0.3853, 0.8495], ["N", 0.2475, 0.9541, 0.853], ["Si", 0.6782, 0.421, 0.8222], ["Si", 0.151, 0.2143, 0.8764], ["O", 0.0345, 0.4944, 0.9639], ["O", 0.2812, 0.0577, 0.9267], ["Si", 0.0551, 0.3483, 0.8366], ["N", 0.1733, 0.2919, 0.7368], ["O", 0.9895, 0.3083, 0.9208], ["Si", 0.9745, 0.6962, 0.945], ["O", 0.5808, 0.7437, 0.7477], ["Be", 0.6588, 0.2763, 0.7098], ["O", 0.3625, 0.2445, 0.9626], ["N", 0.088, 0.5105, 0.7165], ["O", 0.3474, 0.9229, 0.8026], ["O", 0.6683, 0.8007, 0.6474], ["N", 0.487, 0.4997, 0.6465], ["O", 0.6133, 0.8296, 0.8647], ["N", 0.9569, 0.5391, 0.7694], ["O", 0.78, 0.0328, 0.9099], ["N", 0.0323, 0.8189, 0.9179], ["N", 0.0229, 0.7263, 0.7209], ["O", 0.7008, 0.1458, 0.7195], ["O", 0.7981, 0.0012, 0.6907], ["Be", 0.8513, 0.5931, 0.7202], ["O", 0.0921, 0.7114, 0.8184], ["N", 0.4863, 0.9632, 0.7474], ["O", 0.9237, 0.6528, 0.8655], ["Si", 0.4114, 0.6202, 0.9423], ["Si", 0.341, 0.913, 0.8774], ["O", 0.2954, 0.497, 0.6908], ["N", 0.7995, 0.435, 0.6967], ["N", 0.3193, 0.2859, 0.8937], ["O", 0.6233, 0.0123, 0.8245], ["Si", 0.4945, 0.3999, 0.881], ["O", 0.5842, 0.3748, 0.791], ["O", 0.4662, 0.9975, 0.9613], ["Be", 0.2147, 0.2004, 0.8063], ["O", 0.189, 0.9908, 0.6937], ["N", 0.6498, 0.3153, 0.6439], ["O", 0.0465, 0.0056, 0.9615], ["O", 0.3636, 0.8007, 0.8517], ["Si", 0.614, 0.6231, 0.7345], ["O", 0.2591, 0.5164, 0.9255], ["Si", 0.1097, 0.9059, 0.726], ["Si", 0.146, 0.3921, 0.7119], ["O", 0.2393, 0.9572, 0.7502], ["Si", 0.7522, 0.1764, 0.8162], ["Be", 0.5999, 0.4134, 0.7554], ["Be", 0.8696, 0.9659, 0.8999], ["Be", 0.5095, 0.8227, 0.7362], ["N", 0.5542, 0.3537, 0.9134], ["O", 0.0234, 0.9873, 0.7347], ["O", 0.8205, 0.1553, 0.9632], ["Be", 0.3531, 0.9467, 0.936], ["Si", 0.172, 0.9881, 0.6593], ["N", 0.1362, 0.1522, 0.8412], ["Si", 0.5438, 0.9213, 0.8533], ["Si", 0.6455, 0.6274, 0.6607], ["N", 0.6517, 0.6855, 0.6959], ["N", 0.7904, 0.7867, 0.8967], ["O", 0.1523, 0.3294, 0.9661], ["Si", 0.3806, 0.2409, 0.9256], ["O", 0.8291, 0.1563, 0.6431], ["O", 0.3082, 0.8465, 0.9099], ["N", 0.2272, 0.702, 0.7653], ["Si", 0.8016, 0.4658, 0.66], ["Be", 0.2503, 0.8211, 0.8303], ["O", 0.7298, 0.2513, 0.9182], ["O", 0.848, 0.6899, 0.967], ["Si", 0.8874, 0.7023, 0.8964], ["Be", 0.9413, 0.4085, 0.7003], ["Si", 0.9418, 0.7112, 0.8314], ["O", 0.0652, 0.112, 0.7875], ["O", 0.0415, 0.0064, 0.6448], ["Be", 0.1177, 0.9911, 0.8457], ["O", 0.7192, 0.183, 0.7812], ["N", 0.8019, 0.5891, 0.8121], ["Be", 0.3563, 0.6703, 0.6804], ["O", 0.5095, 0.1386, 0.6918], ["N", 0.1305, 0.488, 0.8158], ["Si", 0.0787, 0.6243, 0.7409], ["N", 0.4946, 0.8344, 0.6969], ["O", 0.3316, 0.6631, 0.6464], ["N", 0.9089, 0.1903, 0.8265], ["N", 0.741, 0.5824, 0.7462], ["Si", 0.6232, 0.1392, 0.7528], ["O", 0.1711, 0.8516, 0.6435], ["O", 0.4766, 0.4573, 0.7411], ["O", 0.4849, 0.5422, 0.9627], ["Si", 0.6164, 0.7286, 0.8909], ["Be", 0.5155, 0.9983, 0.7084], ["Si", 0.0959, 0.5892, 0.7939], ["Be", 0.3227, 0.4449, 0.6603], ["Si", 0.1082, 0.4174, 0.9428], ["O", 0.1255, 0.778, 0.9659], ["Be", 0.3381, 0.0388, 0.8224], ["O", 0.9521, 0.485, 0.6443], ["O", 0.1866, 0.3325, 0.6438], ["Si", 0.0976, 0.9937, 0.926], ["Si", 0.3233, 0.8853, 0.7673], ["Si", 0.6523, 0.844, 0.6862], ["Si", 0.7149, 0.3883, 0.9283], ["Be", 0.8319, 0.1175, 0.7185], ["O", 0.524, 0.5624, 0.8807], ["O", 0.7332, 0.3067, 0.8304], ["O", 0.532, 0.7362, 0.921], ["O", 0.6858, 0.3637, 0.9642], ["Be", 0.8333, 0.5807, 0.776], ["O", 0.5934, 0.2701, 0.7418], ["O", 0.3379, 0.1378, 0.6451], ["N", 0.8576, 0.5576, 0.9211], ["Be", 0.4251, 0.3077, 0.7969], ["O", 0.8838, 0.1121, 0.7481], ["Si", 0.5093, 0.159, 0.6571]]}, "definitions": "The barrier for holes is the channel's valence edge less the insulator's, and that for electrons is the insulator's conduction edge less the channel's. By our own rule, the glass's valence edge passes over one filled level for every 20 anions, which in oxides usually puts it 0.2 to 0.7 eV under the highest, and with nitrogen can put it further. Its conduction edge passes over up to as many empty levels that are spread over fewer than ten atoms.", "run_times": ["r²SCAN and HSE06 on the channel's crystal (8 atoms): 8 s on 16 vCPUs (Intel Xeon).", "melt, quench and vibrations of the glass with PET-MAD, 6 runs (131 atoms): 2,551 to 3,394 s each on 4 vCPUs (AMD EPYC).", "r²SCAN relaxation of the glass in the DFT code, 6 runs (131 atoms): 163 to 648 s each on 16 vCPUs (AMD EPYC, Intel Xeon).", "levels of the glass in the DFT code, once with HSE06 and twice with dielectric-dependent PBE0, 6 runs (131 atoms): 160 to 333 s each on 16 vCPUs (AMD EPYC, Intel Xeon).", "melt and quench of the insulator on the channel with PET-MAD, 10 runs (298 atoms): 1,390 to 1,984 s each on 16 vCPUs (AMD EPYC).", "r²SCAN relaxation of the stack in the DFT code, 10 runs (394 atoms): 148 to 304 s each on 16 vCPUs (AMD EPYC, Intel Xeon)."]}